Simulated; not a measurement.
{"formula": "C7H7ClO2S", "space_group": "P2_1/c", "property": "relaxed structure and formation energy", "method": {"name": "r²SCAN+rVV10", "program": "dft", "known_error": "On molecular and organic crystals with hydrogen in our tests, none with a Hubbard U, it put 14 formation energies 0.1 eV per atom below their measured enthalpies, and made volumes 5% too small, on average. Its competing phases and elements may have used any of our builds. Put on one zero, their energies agreed within 0.13 meV per atom in nine of ten, but about one magnetic run in fifty ended in another state."}, "notes": ["The hull is built from a list of measured and predicted phases of these elements, in the same method. Most of those were relaxed by a learned potential and then loosely by DFT, which in a few left the potential's cell as it was.", "The formation energy leaves out zero-point energy, which matters with so much hydrogen.", "The cohesive energy is relative to free atoms, and not to free molecules.", "An organic compound can lie far above the hull and still keep, since its bonds change only over high barriers.", "The groups are judged by their atoms' distances, and leave out bonds to metals.", "A label such as C1 counts that element's sites, in the structure's order.", "The formation energy is relative to graphite, H₂ molecules, O₂ molecules, orthorhombic S₈ and Cl₂ molecules.", "Our list of phases has no other structure of this formula, so none was compared.", "In a crystal of molecules, the gap in r²SCAN+rVV10 was typically 35 to 45% narrower than by G₀W₀ in our tests."], "values": {"formation_energy_eV_per_atom": -0.201, "energy_above_hull_meV_per_atom": 286, "cohesive_energy_eV_per_atom": 4.67, "band_gap_eV": 3.95, "gap_is_direct": true, "least_direct_gap_eV": 3.95, "density_g_per_cm3": 1.67, "volume_Å3_per_atom": 10.55, "magnetic_order": "none", "covalent_groups_of_non_metals_per_formula_unit": {"C7H7ClO2S": 1}, "dimensions_of_bonding": 0, "is_polar": false, "nearest_neighbours_Å": {"C–H": 1.08, "C–O": 1.36, "C–S": 1.71, "C–Cl": 1.8}, "neighbours": {"C1": "2 H at 1.09 Å (110° apart), 1 O at 1.44 Å and 1 C at 1.52 Å (O–C–C 110°)", "C2 and C3": "1 O at 1.36 Å and 2 C at 1.37 to 1.43 Å", "C4": "1 H at 1.09 Å, 1 O at 1.45 Å and 2 C at 1.50 and 1.52 Å", "C5 and C6": "1 H at 1.08 Å, 1 C at 1.37 Å and 1 S at 1.71 to 1.72 Å (C–C–S 111°)", "C7": "2 H at 1.09 Å (110° apart), 1 C at 1.50 Å and 1 Cl at 1.80 Å (C–C–Cl 110°)", "H1, H2, H3, H4, H5, H6 and H7": "1 C at 1.08 to 1.09 Å", "O1 and O2": "2 C at 1.36 to 1.45 Å (112 to 113° apart)", "S": "2 C at 1.71 and 1.72 Å (93° apart)", "Cl": "1 C at 1.80 Å"}, "lowest_mixture_of_other_formulas": [{"formula": "C", "share_of_atoms": 0.361}, {"formula": "(H3O)Cl·2H2O", "space_group": "Cc", "share_of_atoms": 0.306, "formation_energy_eV_per_atom": -1.036, "structure_is_from": "the Materials Project"}, {"formula": "CH4", "space_group": "I-43m", "share_of_atoms": 0.139, "formation_energy_eV_per_atom": -0.258, "structure_is_from": "the Materials Project"}, {"formula": "(H3O)Cl", "space_group": "R3m", "share_of_atoms": 0.139, "formation_energy_eV_per_atom": -0.969, "structure_is_from": "the Materials Project"}, {"formula": "S", "share_of_atoms": 0.056}], "energy_above_that_mixture_meV_per_atom": 286}, "structure": {"cell": {"a": 10.078, "b": 5.578, "c": 14.778, "beta": 113.92}, "sites": [["C", "4e", 0.0765, 0.1858, 0.3848], ["C", "4e", 0.0783, 0.2179, 0.632], ["C", "4e", 0.1368, 0.0229, 0.6987], ["C", "4e", 0.1533, 0.5541, 0.9113], ["C", "4e", 0.18, 0.1121, 0.1396], ["C", "4e", 0.2816, 0.0493, 0.7571], ["C", "4e", 0.2932, 0.534, 1.0016], ["H", "4e", 0.049, 0.25, 0.445], ["H", "4e", 0.1437, 0.182, 0.8691], ["H", "4e", 0.1664, 0.5502, 0.5971], ["H", "4e", 0.1724, 0.6194, 0.8477], ["H", "4e", 0.2748, 0.4982, 0.068], ["H", "4e", 0.3519, 0.5696, 0.3138], ["H", "4e", 0.3627, 0.1037, 0.4916], ["O", "4e", 0.0535, 0.6633, 0.204], ["O", "4e", 0.0634, 0.7267, 0.9332], ["S", "4e", 0.3454, 0.1865, 0.2303], ["Cl", "4e", 0.3931, 0.6884, 0.5232]], "relaxed_in": "r²SCAN+rVV10", "before_relaxation": {"source": "a measured one from the Crystallography Open Database", "space_group": "P2_1/c", "cell": {"a": 10.227, "b": 5.75, "c": 15.246, "beta": 114.71}, "sites": [["C", "4e", 0.069, 0.165, 0.3787], ["C", "4e", 0.081, 0.2172, 0.6317], ["C", "4e", 0.1427, 0.0366, 0.6966], ["C", "4e", 0.1476, 0.5637, 0.9079], ["C", "4e", 0.1798, 0.1179, 0.1374], ["C", "4e", 0.2828, 0.0637, 0.7519], ["C", "4e", 0.2882, 0.544, 0.9923], ["H", "4e", 0.0501, 0.2236, 0.432], ["H", "4e", 0.1304, 0.2235, 0.8663], ["H", "4e", 0.1593, 0.5143, 0.5988], ["H", "4e", 0.1627, 0.6271, 0.8531], ["H", "4e", 0.2724, 0.5009, 0.0486], ["H", "4e", 0.3392, 0.5405, 0.2992], ["H", "4e", 0.3441, 0.0786, 0.4805], ["O", "4e", 0.0601, 0.648, 0.2026], ["O", "4e", 0.0613, 0.7238, 0.9336], ["S", "4e", 0.3441, 0.184, 0.2236], ["Cl", "4e", 0.387, 0.6937, 0.5162]]}}, "measured": ["Measured at 294 K: a = 10.227 Å, b = 5.750 Å, c = 15.246 Å and β = 114.71° (Xu et al., Acta Crystallographica E, 2009; COD 2221385). The relaxed volume is 6.8% smaller. In the measured cell, the relaxed fractional coordinates put every atom but H within 0.16 Å of its measured place, and every H within 0.29 Å. A measured place of H is often rough, above all where it was found with X-rays, which hardly see H and put it too near the atom that it is bonded to. One C atom's 2 nearest C in the measured crystal lie at a mean of 1.36 Å, and in the relaxed one the same atoms lie at a mean of 1.40 Å. Either the calculation or the measurement may be at fault, since published coordinates are often much less sure than the cell."], "notes_on_the_results": {"notes": ["DFT reaches this structure both by itself and after a learned potential has taken the relaxation's first steps. No distortion of lower symmetry was looked for, except any that an order of spins or orbitals brings, so the crystal may be unstable against one.", "Its volume ends 7% smaller than in the measured structure from which it began. The calculation leaves out thermal and zero-point expansion.", "The strongest bonds, judged by their lengths, form separate C₇H₇O₂SCl groups, and the shortest contact between those is H–H at 2.29 Å. Between atoms other than H it is C–O at 3.13 Å.", "No moments survive from a start with parallel spins.", "The band gap is direct, at Γ. The valence bands are as high at a point near k = (0, 0.17, 0), to within 0.01 eV. Here k is in the reciprocal axes of the conventional cell."]}, "run_times": {"relaxation_and_ground_state": ["The learned potential PET-MAD, first guess at the structure, which DFT may not use (72 atoms): 24 s on 4 vCPUs (Intel Xeon).", "r²SCAN+rVV10 single point, 2 runs (72 atoms, 12 k-points, spin-polarised): 10 to 12 s each on 16 vCPUs (AMD EPYC).", "r²SCAN+rVV10 relaxation, 4 runs (72 atoms): from 29 s (12 k-points, 8 steps) to 41 s (12 k-points, 12 steps) on 16 vCPUs (Intel Xeon), summing to 2.4 min.", "r²SCAN+rVV10 single point with band energies, 3 runs (72 atoms, 12 k-points): from 9 s (bands at 14 k-points) to 26 s (bands at 43 k-points) on 16 vCPUs, summing to 45 s.", "Together these used 57 vCPU-minutes."]}}